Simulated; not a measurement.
{"material": "amorphous SiO₂/largely crystalline HfO₂ with an oxide layer of 75% Sn and 25% Na", "family": "dipole layers between amorphous silica and largely crystalline hafnia", "design": {"dopant": "Na", "codopant": "Sn", "share": 75}, "added_cations_1e14_per_cm2": {"Na": 1.81, "Sn": 5.44}, "method": "Learned potentials made this structure. NEP89 quenched the two films, and PET-MAD relaxed them, and then, with every mass set to 25 u, melted the middle of the stack at 5000 K, held it at 3200 K for 4.5 ps, cooled it to 1400 K in 9 ps and then to 100 K, and relaxed it. r²SCAN at 500 eV (PAW, Γ point, dipole correction) then relaxed it for up to 12 steps, towards 0.12 eV/Å. Atoms tagged 0 stayed where the potentials put them, and those tagged 2 moved as one body. The undoped stacks' and crystalline oxides' values were calculated beforehand in the DFT code, with the same PAW files. A threshold shift is the vacuum step of a blank, which is the same stack with a layer of HfO₂, less this stack's.", "check_against_measurements": "This method missed its check: for six elements, differences between mean shifts were 0.32 V off, where 0.25 was allowed and predicting no change gives 0.44. That supports a large change's direction, and not its size. The other quantities are unchecked. No measured shift was compared for Na. No measured shift was compared for Sn.", "limits": "There is no silicon channel, gate metal or fixed charge, and the layer was put at the interface by hand. The potentials have no explicit long-range electrostatics. PET-MAD's energies favour large dipoles more than r²SCAN's do, so it probably exaggerates differences between layers. The slab's free faces can set its gap. The melt's height is fixed by an assumed volume for each oxide, which the added thickness mostly repeats.", "note": "This is one small glass. Its step scatters from glass to glass by 0.6 to 1.2 V, depending on the layer, so only the mean of many is a prediction. A state's shares are as the DFT code divides it among the atoms, and another division would give other shares.", "zero_of_the_shifts": "The blank only adds HfO₂ to HfO₂, which should shift nothing, yet its vacuum step lies 0.26 ± 0.05 V from that of the stack with no layer, for an unknown cause. So the zero of these shifts is unsure by about that much, and those from the blank were mostly more negative than the measured ones.", "threshold_shift_of_all_cells_V": {"mean": -0.454, "standard_error": 0.077, "cells": 123, "mean_from_the_stack_with_no_layer": -0.196}, "r2SCAN": {"vacuum_step_hafnia_less_silica_eV": -0.468, "slab_gap_eV": 2.766, "highest_filled_state_shares": {"O": 0.95, "Si": 0.0, "Hf": 0.04, "Sn": 0.01, "Na": 0.0}, "lowest_empty_state_shares": {"O": 0.57, "Si": 0.01, "Hf": 0.05, "Sn": 0.36, "Na": 0.01}, "threshold_shift_V": -1.386, "largest_force_left_eV_per_angstrom": 0.114, "dopants": {"Na": {"effective_coordination_number": 3.54, "oxygen_bond_angstrom": 2.314, "share_of_its_oxygens_on_Si": 0.71, "share_of_its_oxygens_on_Hf": 0.14}, "Sn": {"effective_coordination_number": 4.98, "oxygen_bond_angstrom": 2.04, "share_of_its_oxygens_on_Si": 0.12, "share_of_its_oxygens_on_Hf": 0.75}}, "Si_O_Si_bridges": 45, "oxygens_on_one_Si": 6, "O_O_bonds": 0}, "structure_from_the_learned_potentials": {"cell_angstrom": [10.5, 10.5, 29.0], "elements": "O O O O O O O O O O Si O O Si O Si O Si Si Si O O Si O Si Si O O O O O O O O O Si Si Si Si O O O O Si Si Si Si O O O O O O Si O Si Si Si O Si Si O O O Si O O O O O O O Hf O O Hf O O O Hf Hf O Hf O Hf Hf Hf Hf O Hf O O Hf O O O Hf Hf Hf O O O O O O O O O O O O Hf Hf O Hf Hf O O O Hf O O Hf O O O O O Hf O O O O O O Hf O O Hf O O O O Hf O O Sn O O O O Na O O Sn Sn O Na O O Sn O Sn Sn O", "tags": "000000101001100110010111001110000001011111110011010100101011101010111111111211222211112211212122112222211112221211221211111121212122122122112222111111111111111111111", "positions_angstrom": [[5.554, 1.892, 6.186], [6.562, 4.452, 5.678], [10.26, 9.547, 7.624], [0.335, 1.472, 8.742], [4.855, 10.169, 7.551], [3.696, 0.195, 5.21], [8.222, 5.977, 11.787], [0.95, 10.071, 5.297], [1.989, 9.38, 12.468], [6.982, 8.707, 7.652], [5.445, 3.518, 6.481], [8.551, 3.959, 15.016], [4.827, 1.182, 11.264], [2.313, 3.588, 6.114], [0.058, 5.784, 7.889], [3.511, 7.171, 9.516], [2.176, 5.323, 12.296], [0.138, 5.9, 6.275], [1.889, 1.726, 8.346], [3.427, 8.603, 12.273], [4.656, 7.613, 8.456], [2.042, 7.107, 8.817], [0.683, 5.117, 12.933], [6.28, 5.578, 10.126], [2.177, 0.62, 5.67], [10.296, 10.442, 8.952], [1.683, 7.91, 15.24], [4.545, 3.342, 15.46], [7.88, 3.905, 9.983], [8.821, 9.131, 5.593], [3.919, 3.954, 6.023], [5.776, 3.847, 8.07], [0.394, 7.495, 5.925], [2.238, 0.575, 7.279], [6.264, 9.827, 5.41], [5.694, 10.302, 11.355], [7.304, 8.705, 6.038], [3.373, 1.812, 10.968], [0.815, 6.135, 9.24], [10.491, 6.644, 12.809], [8.889, 10.456, 9.759], [6.554, 4.068, 12.532], [3.416, 8.225, 10.706], [2.708, 4.765, 10.906], [7.601, 5.665, 6.121], [6.919, 4.729, 8.874], [8.73, 10.069, 11.362], [7.251, 0.075, 11.802], [7.612, 5.646, 7.743], [3.756, 5.716, 10.148], [9.173, 5.46, 5.674], [10.06, 0.259, 12.096], [2.057, 3.175, 7.662], [10.387, 9.056, 6.081], [0.899, 9.902, 10.063], [5.102, 0.3, 6.067], [3.221, 7.457, 14.921], [5.566, 8.991, 8.416], [1.389, 4.742, 9.893], [1.118, 10.428, 11.612], [7.208, 4.842, 11.292], [7.103, 7.134, 5.584], [3.432, 7.39, 13.296], [1.957, 2.213, 5.248], [9.449, 6.994, 11.628], [1.336, 4.87, 5.764], [5.807, 9.552, 9.91], [3.45, 6.009, 15.598], [3.468, 3.386, 11.174], [10.234, 6.821, 10.211], [3.03, 1.532, 9.425], [6.888, 1.656, 14.629], [6.581, 2.756, 19.275], [10.338, 5.603, 17.2], [3.115, 5.853, 18.782], [1.314, 7.259, 22.258], [6.779, 9.426, 16.168], [7.226, 2.803, 17.35], [8.314, 5.894, 23.733], [10.064, 4.594, 23.362], [4.816, 2.01, 22.26], [4.816, 5.891, 23.73], [9.937, 6.167, 19.183], [8.278, 2.19, 20.21], [2.984, 7.851, 19.479], [8.35, 8.403, 16.929], [6.562, 9.843, 23.36], [6.567, 4.598, 23.36], [8.764, 4.397, 19.079], [6.542, 9.887, 19.965], [6.563, 8.37, 21.968], [6.674, 0.784, 18.598], [1.313, 2.009, 22.262], [1.035, 7.268, 20.111], [1.313, 8.699, 23.783], [8.312, 0.641, 23.737], [6.514, 6.507, 19.199], [10.26, 9.436, 19.897], [10.062, 9.845, 23.36], [3.065, 3.12, 21.976], [10.064, 3.12, 21.974], [8.311, 8.7, 23.78], [4.818, 3.451, 23.787], [2.296, 0.883, 17.755], [4.284, 8.57, 15.356], [5.286, 6.892, 17.511], [9.064, 0.056, 16.499], [4.811, 0.641, 23.732], [10.064, 8.37, 21.97], [3.064, 8.372, 21.97], [1.622, 2.205, 20.121], [8.314, 7.258, 22.255], [4.54, 5.08, 16.922], [8.315, 6.934, 20.181], [4.813, 7.259, 22.256], [3.065, 4.594, 23.362], [0.817, 4.518, 19.604], [1.315, 5.89, 23.731], [9.891, 8.28, 18.3], [8.413, 4.496, 16.897], [9.17, 7.583, 15.38], [10.035, 2.828, 17.408], [4.9, 8.944, 17.156], [4.445, 9.751, 19.471], [8.315, 3.451, 23.787], [6.755, 8.544, 18.531], [10.061, 5.842, 21.775], [1.516, 1.643, 15.461], [8.314, 2.008, 22.262], [4.659, 2.136, 20.075], [1.314, 3.448, 23.79], [3.057, 0.593, 21.776], [3.025, 8.469, 17.701], [3.064, 5.843, 21.776], [10.06, 0.592, 21.777], [2.763, 4.165, 19.64], [4.814, 8.699, 23.784], [6.561, 0.593, 21.776], [10.087, 2.806, 19.411], [4.882, 7.293, 20.202], [1.311, 0.64, 23.734], [6.566, 5.843, 21.773], [6.567, 3.121, 21.973], [3.063, 9.846, 23.361], [3.338, 3.458, 17.827], [10.274, 0.698, 18.914], [3.361, 1.954, 16.333], [10.397, 3.928, 12.28], [1.793, 9.631, 19.975], [8.386, 9.657, 20.436], [0.831, 4.955, 14.543], [10.008, 3.133, 10.338], [5.794, 4.603, 18.876], [4.827, 9.439, 12.415], [3.014, 0.676, 19.627], [6.982, 0.912, 16.454], [2.024, 1.283, 11.724], [10.271, 2.728, 14.172], [4.845, 0.632, 16.687], [7.987, 6.424, 17.659], [6.577, 3.597, 14.517], [8.867, 8.495, 11.653], [0.307, 1.001, 16.962], [0.326, 6.566, 15.532], [6.407, 4.97, 15.992]]}, "structure_after_r2SCAN": {"cell_angstrom": [10.5, 10.5, 29.0], "elements": "O O O O O O O O O O Si O O Si O Si O Si Si Si O O Si O Si Si O O O O O O O O O Si Si Si Si O O O O Si Si Si Si O O O O O O Si O Si Si Si O Si Si O O O Si O O O O O O O Hf O O Hf O O O Hf Hf O Hf O Hf Hf Hf Hf O Hf O O Hf O O O Hf Hf Hf O O O O O O O O O O O O Hf Hf O Hf Hf O O O Hf O O Hf O O O O O Hf O O O O O O Hf O O Hf O O O O Hf O O Sn O O O O Na O O Sn Sn O Na O O Sn O Sn Sn O", "tags": "000000101001100110010111001110000001011111110011010100101011101010111111111211222211112211212122112222211112221211221211111121212122122122112222111111111111111111111", "positions_angstrom": [[5.554, 1.892, 6.186], [6.562, 4.452, 5.678], [10.26, 9.547, 7.624], [0.335, 1.472, 8.742], [4.855, 10.169, 7.551], [3.696, 0.195, 5.21], [8.245, 6.031, 11.729], [0.95, 10.071, 5.297], [1.989, 9.394, 12.448], [6.982, 8.707, 7.652], [5.445, 3.518, 6.481], [8.628, 4.253, 15.012], [4.873, 1.263, 11.188], [2.313, 3.588, 6.114], [0.058, 5.784, 7.889], [3.506, 7.199, 9.517], [2.19, 5.413, 12.304], [0.138, 5.9, 6.275], [1.889, 1.726, 8.346], [3.451, 8.669, 12.246], [4.656, 7.613, 8.456], [2.047, 7.13, 8.802], [0.707, 5.207, 12.963], [6.269, 5.602, 10.101], [2.177, 0.62, 5.67], [10.296, 10.442, 8.952], [1.774, 8.12, 15.173], [4.661, 3.61, 15.48], [7.878, 3.929, 9.994], [8.821, 9.131, 5.593], [3.919, 3.954, 6.023], [5.776, 3.847, 8.07], [0.394, 7.495, 5.925], [2.238, 0.575, 7.279], [6.264, 9.827, 5.41], [5.716, 10.372, 11.317], [7.304, 8.705, 6.038], [3.393, 1.853, 10.95], [0.82, 6.162, 9.233], [10.499, 6.724, 12.794], [8.887, 10.474, 9.745], [6.554, 4.198, 12.555], [3.43, 8.281, 10.682], [2.701, 4.812, 10.927], [7.601, 5.665, 6.121], [6.919, 4.729, 8.874], [8.737, 10.114, 11.354], [7.264, 0.136, 11.785], [7.612, 5.646, 7.743], [3.753, 5.755, 10.166], [9.173, 5.46, 5.674], [10.077, 0.301, 12.068], [2.057, 3.175, 7.662], [10.387, 9.056, 6.081], [0.907, 9.909, 10.053], [5.102, 0.3, 6.067], [3.313, 7.653, 14.905], [5.566, 8.991, 8.416], [1.388, 4.777, 9.906], [1.13, 10.45, 11.597], [7.204, 4.905, 11.28], [7.103, 7.134, 5.584], [3.532, 7.472, 13.287], [1.957, 2.213, 5.248], [9.464, 7.052, 11.603], [1.336, 4.87, 5.764], [5.833, 9.575, 9.898], [3.534, 6.239, 15.636], [3.444, 3.424, 11.188], [10.253, 6.879, 10.193], [3.038, 1.559, 9.415], [7.014, 1.929, 14.649], [6.7, 3.05, 19.279], [10.455, 5.919, 17.175], [3.303, 6.142, 18.804], [1.445, 7.591, 22.242], [6.892, 9.713, 16.135], [7.344, 3.091, 17.349], [8.445, 6.225, 23.717], [10.195, 4.926, 23.346], [4.947, 2.342, 22.245], [4.947, 6.222, 23.714], [10.088, 6.488, 19.16], [8.411, 2.525, 20.192], [3.118, 8.174, 19.467], [8.483, 8.699, 16.899], [6.693, 10.174, 23.344], [6.698, 4.929, 23.344], [8.916, 4.721, 19.047], [6.663, 10.151, 19.966], [6.694, 8.702, 21.952], [6.782, 1.079, 18.612], [1.444, 2.34, 22.246], [1.172, 7.581, 20.088], [1.444, 9.031, 23.767], [8.443, 0.972, 23.721], [6.652, 6.825, 19.186], [10.369, 9.766, 19.884], [10.193, 10.176, 23.345], [3.196, 3.451, 21.96], [10.195, 3.452, 21.958], [8.442, 9.031, 23.764], [4.948, 3.782, 23.771], [2.402, 1.199, 17.758], [4.358, 8.801, 15.304], [5.406, 7.202, 17.505], [9.169, 0.372, 16.49], [4.942, 0.972, 23.716], [10.195, 8.701, 21.954], [3.195, 8.703, 21.954], [1.75, 2.522, 20.11], [8.444, 7.59, 22.239], [4.66, 5.363, 16.962], [8.457, 7.246, 20.16], [4.944, 7.59, 22.24], [3.196, 4.926, 23.347], [0.955, 4.844, 19.584], [1.446, 6.221, 23.715], [10.0, 8.609, 18.285], [8.514, 4.807, 16.895], [9.291, 7.884, 15.331], [10.18, 3.137, 17.394], [5.0, 9.215, 17.087], [4.551, 10.066, 19.449], [8.446, 3.783, 23.771], [6.906, 8.858, 18.503], [10.192, 6.173, 21.759], [1.623, 1.895, 15.443], [8.445, 2.339, 22.246], [4.769, 2.462, 20.061], [1.444, 3.78, 23.774], [3.188, 0.924, 21.76], [3.13, 8.769, 17.683], [3.195, 6.175, 21.76], [10.191, 0.924, 21.761], [2.889, 4.464, 19.649], [4.945, 9.03, 23.768], [6.692, 0.924, 21.76], [10.217, 3.131, 19.399], [5.041, 7.651, 20.188], [1.442, 0.971, 23.719], [6.697, 6.174, 21.757], [6.698, 3.453, 21.957], [3.194, 10.177, 23.345], [3.46, 3.747, 17.832], [10.38, 1.018, 18.909], [3.454, 2.24, 16.334], [10.436, 3.998, 12.33], [1.912, 9.951, 19.985], [8.505, 9.968, 20.473], [0.887, 5.128, 14.572], [10.013, 3.172, 10.391], [5.961, 4.909, 18.856], [4.819, 9.547, 12.376], [3.134, 0.99, 19.62], [7.085, 1.19, 16.47], [2.057, 1.291, 11.705], [10.265, 2.871, 14.251], [4.946, 0.917, 16.666], [8.096, 6.734, 17.623], [6.655, 3.856, 14.564], [8.864, 8.543, 11.638], [0.42, 1.299, 16.967], [0.398, 6.801, 15.462], [6.502, 5.272, 15.996]]}, "run_times": ["melt and quench of 2 cells with the learned potential PET-MAD, 64 runs (165 atoms): 2,116 to 9,102 s each on 4 vCPUs (AMD EPYC, Intel Xeon).", "r²SCAN relaxation, 128 runs (165 atoms): 138 to 1,027 s each on 16 vCPUs (AMD EPYC, Intel Xeon).", "HSE06 single point, 4 runs (165 atoms): 750 to 912 s each on 16 vCPUs (Intel Xeon)."]}